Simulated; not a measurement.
{"formula": "WRuZn", "space_group": "P4/nmm", "property": "electric field gradients and quadrupole couplings", "method": {"name": "r²SCAN", "program": "dft", "known_error": "In our tests on 74 crystals, 83 quadrupole couplings of various elements lay typically 10% from the measured ones, and within 25% four times in five, though small ones can be far off."}, "notes": ["The gradients are for atoms at rest. Vzz is the tensor's principal value of largest size. A coupling is the size of eQVzz/h, for the isotope's tabulated quadrupole moment Q (Stone, IAEA, INDC(NDS)-0833, 2021).", "Spin–orbit coupling is left out, which can move the gradients at and beside W. In our tests it moved some heavy elements' by next to nothing, and Bi's in Bi₂Se₃ by over half.", "We haven't compared a gradient at W with measurement, so the known error doesn't cover it."], "caution": "Some of these results are doubtful; see the notes after them.", "structure": {"origin_choice": 2, "cell": {"a": 3.106, "c": 8.957}, "sites": [["W", "2c", 0.25, 0.25, 0.0931], ["Ru", "2c", 0.25, 0.25, 0.7489], ["Zn", "2c", 0.25, 0.25, 0.4254]], "relaxed_in": "r²SCAN", "starting_structure": "a calculated one from the Alexandria database"}, "values": {"sites": {"W": {"Vzz_1e21_V_per_m2": 1.97, "asymmetry": 0.0}, "Ru": {"Vzz_1e21_V_per_m2": -8.54, "asymmetry": 0.0, "isotope": "101Ru", "quadrupole_coupling_size_MHz": 94.9, "highest_NQR_line_MHz": 28.5}, "Zn": {"Vzz_1e21_V_per_m2": -3.75, "asymmetry": 0.0, "Vzz_axis": "along c", "isotope": "67Zn", "quadrupole_coupling_size_MHz": 11.1, "highest_NQR_line_MHz": 3.32}}}, "ground_state": {"method": "r²SCAN", "program": "dft", "energy_above_hull_meV_per_atom": 66, "magnetic_order": "none"}, "notes_on_the_results": {"notes": ["At W and Ru, a coarser mesh of k-points may change the gradient by up to a quarter, or by 0.04 × 10²¹ V/m² where it is small."]}, "run_times": {"this_property": ["r²SCAN single point with electric field gradients (6 atoms, 4,732 k-points): 10 s on 16 vCPUs (AMD EPYC).", "r²SCAN single point with electric field gradients (6 atoms, 2,000 k-points): 18 s on 4 vCPUs (AMD EPYC).", "Together these used 3.9 vCPU-minutes."]}}